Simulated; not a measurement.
{"formula": "CaZn3O4", "space_group": "Cm", "property": "point defect", "of": {"defect": "interstitial Zn"}, "method": {"name": "r²SCAN supercell at one k-point, searched from several starting structures in PBEsol, relaxed in VASP, given its energies by single points in our DFT code, corrected for its size, and set against HSE06's band edges", "program": "VASP 6.6.1 for the supercells' structures, with our DFT code for their energies, our DFT code for the band edges and the permittivity, and pydefect 0.10.1 for the correction", "known_error": "This sort of defect wasn't checked systematically, but donors' levels deeper than 0.1 eV were 0.4 eV from measured ones on average, and anion vacancies' 0.6 eV; formation energies were 0.5 eV off for Schottky and Frenkel pairs, nearly all in halides, and a like calculation of neutral oxygen vacancies was 0.8 eV off. All those tests but the oxygen vacancies' had VASP's energies for the supercells, and not our DFT code's. The cells weren't relaxed again in our DFT code, which would usually change the energies only slightly."}, "notes": ["Charges from +2 to 0 were calculated, in a supercell of 72 atoms whose images lie 10.1 Å apart. There, at one mean-value k-point, away from Γ, VASP relaxed eight defect structures with PBEsol, and then, with r²SCAN, the best at each charge that the defect held. A relaxation stops, often at its first step in the second functional, once it is predicted to gain under 4 meV more in the first or 8 meV in the second, and that gain is counted. One that runs out of steps may have up to 50 meV left. The size correction (after Kumagai and Oba) uses a static permittivity of 8.8 to 9.5 by axis.", "Only its likeliest places were calculated, so a lower one may have been missed. Only the nearest neighbours are listed, so longer bonds may be left out. HSE06 often makes so wide a gap too narrow, by a few tenths of an eV or, in the widest, by over 2 eV, so levels may lie further from one edge or both than is given, and one just inside the true gap may be missed. The edges' error also passes into the formation energies of charged states, and of those with a shallow or localised carrier.", "The remaining notes are on the crystal's structure and ground state.", "The gap of an oxide of Zn, Cd, In or tetravalent Sn in r²SCAN is often half the real one."], "caution": "Some of these results are doubtful; see the notes after them.", "values": {"host_band_gap_eV": 3.02, "stable_charges": [2, 1, 0], "further_charges_may_be_stable": true, "transition_levels": [{"charges": "+2/+1", "above_valence_band_eV": 2.85, "below_conduction_band_eV": 0.17, "kind": "shallow donor"}, {"charges": "+1/0", "above_valence_band_eV": 2.98, "below_conduction_band_eV": 0.04, "kind": "shallow donor"}], "formation_energy_with_fermi_level_at_valence_band_top_eV": {"+2": -3.63, "+1": -0.78, "0": 2.2}, "formation_energy_with_fermi_level_in_mid_gap_eV": -0.61, "growth_for_these_energies": {"favours_the_defect": "most", "chemical_potentials_from_elements_at_0_K_eV": {"Zn": 0.0}, "in_equilibrium_with": ["the phases into which the crystal would decompose, in its place", "elemental Zn"]}, "opposite_growth": {"chemical_potentials_from_elements_at_0_K_eV": {"Zn": -2.17}, "in_equilibrium_with": ["the phases into which the crystal would decompose, in its place", "O₂ gas at 1000 K and 1 bar", "solid ZnO from the Materials Project"], "adds_to_formation_energy_eV": 2.17}}, "structure": {"cell": {"a": 12.103, "b": 3.374, "c": 5.784, "beta": 117.89}, "sites": [["Ca", "2a", 0, 0, 0], ["Zn", "2a", 0.2402, 0, 0.8913], ["Zn", "2a", 0.5006, 0, 0.4877], ["Zn", "2a", 0.7557, 0, 0.4133], ["O", "2a", 0.0552, 0, 0.6887], ["O", "2a", 0.3087, 0, 0.2922], ["O", "2a", 0.5742, 0, 0.2545], ["O", "2a", 0.7935, 0, 0.7895]], "relaxed_in": "r²SCAN", "starting_structure": "a calculated one from the Alexandria database"}, "ground_state": {"method": "r²SCAN", "program": "our DFT code", "energy_above_hull_meV_per_atom": 100, "magnetic_order": "none"}, "notes_on_the_results": {"notes": ["Aligned by the mean electrostatic potential, HSE06's valence-band top lies 0.85 eV below r²SCAN's, and its conduction-band bottom 0.36 eV above r²SCAN's, whose gap is 1.81 eV with the supercell's settings. Unless it is said below, a deep level stays put while those edges move, so its depth changes by that edge's shift.", "The formation energies and levels are from single points in our DFT code with r²SCAN, at the same k-point, on the structures that VASP relaxed: the perfect cell's and the defect's at a charge of +2. The elements' energies are our DFT code's too, as the chemical potentials are. The structures, the spins, the orbitals that decide which states count and the band masses are VASP's. So are r²SCAN's own gap and band edges above.", "The level (+2/+1) is shallow: no deeper state of its electron was found by a search that began in PBEsol, and a hydrogen-like model with a calculated band mass of 0.26 free-electron masses binds it by roughly 0.17 eV. The level (+1/0) is shallow: no deeper state of its electron was found by a search that began in PBEsol, and a hydrogen-like model with a calculated band mass of 0.26 free-electron masses binds it by roughly 0.043 eV.", "At a charge of +2, it has 5 O at 1.99 to 2.24 Å and 1 Zn at 2.41 Å.", "These energies put the crystal 100 meV per atom above its competing phases of other formulas, so it is taken as level with them, which narrows the chemical potentials' range or fixes them.", "No run was made at a negative charge, since the search stops where PBEsol shows no level of the defect's own for more electrons, so such a state isn't ruled out. At a charge of +2, two of the structures began with this Zn exchanged with a nearby Ca. None of those structures led to a form of this defect that holds its charge and is clearly lower than the states that are given. Once this Zn has the site of one Ca, and that atom lies about 3.6 Å away or more, the two are taken as separate defects, and aren't counted here. Those may together cost less.", "O₂ is taken as no richer than at 1000 K and 1 bar, and all else is at 0 K. With the Fermi level less than 1.81 eV above the valence-band top its energy is below zero, so it would form until it had pushed the Fermi level back. No growth is in equilibrium with so unstable a crystal. Its own atoms' chemical potentials are on average 0.10 eV higher than those that are used, and one element's may be many times that, which would shift the formation energies, but not the levels.", "The remaining notes are on the crystal's structure and ground state.", "Learned potentials relaxed some other structures of this formula and put them higher, and DFT didn't calculate them, so one may still be lower."]}, "run_times": {"this_property": ["Our DFT code, r²SCAN single point (8 atoms, 96 k-points): 8 s on 4 vCPUs (AMD EPYC).", "Our DFT code, HSE06 single point with band energies (8 atoms, 108 k-points, bands at 1 k-point): 39 s on 16 vCPUs (AMD EPYC).", "Our DFT code, r²SCAN single point with band energies (8 atoms, 225 k-points, bands at 4 k-points): 11 s on 4 vCPUs (AMD EPYC).", "Our DFT code, r²SCAN DFPT Γ-point phonons, permittivity and Born charges with their ground state (8 atoms, 135 k-points, further k-points of its own for the field's response): 37 s on 16 vCPUs (AMD EPYC).", "pydefect, finite-size charge corrections, 7 runs: 2 to 4 s each on 4 vCPUs, summing to 18 s.", "Our DFT code, r²SCAN single point, 2 runs (1 k-point): 29 s (73 atoms, charged cell) and 34 s (72 atoms) on 4 vCPUs (Intel Xeon).", "Its runs, timed or not, include those on the perfect crystal, and any on an element, but not those behind its hull of competing phases."]}}